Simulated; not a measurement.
{"formula": "NiTiO3", "space_group": "R-3", "property": "the gap in a hybrid made for molecules, with unscreened exchange at long range", "method": {"name": "a long-range corrected hybrid, starting from the crystal as relaxed in r²SCAN+U (U = 2.4 eV on Ni and 1.4 eV on Ti)", "program": "dft", "settings": {"hybrid": "LC-wPBE"}, "run_in": "LC-ωPBE", "as_run": ["The DFT code calculated the crystal as relaxed in r²SCAN+U, with no atom moved and in its magnetic order, in LC-ωPBE, which has no exact exchange at short range and 100% at long range, on PBE."], "in_general": "CAM-B3LYP (Yanai et al., 2004) and LC-ωPBE (Vydrov and Scuseria, 2006) lack a crystal's screening. Spin–orbit coupling and zero-point motion are left out. Allowing for those, in our tests CAM-B3LYP's gaps were 1 to 3 eV too wide in semiconductors and main-group oxides, and LC-ωPBE's 4 to 5, reaching 5 and 7 with partly filled d shells. CAM-B3LYP was within about 1 eV in alkali halides and alkaline-earth fluorides. The DFT code gives the levels and the moments. Our own scripts find the band edges, taking levels between the k-mesh's points from a like hybrid of shorter range."}, "notes": ["The DFT code calculated the crystal as relaxed in r²SCAN+U, with no atom moved and in its magnetic order, in LC-ωPBE, which has no exact exchange at short range and 100% at long range, on PBE."], "values": {"band_gap_by_LC-ωPBE_in_eV": 9.57}, "structure": {"cell": {"a": 5.042, "c": 13.797}, "sites": [["Ni", "6c", 0, 0, 0.1496], ["Ti", "6c", 0, 0, 0.356], ["O", "18f", 0.0157, 0.7015, 0.2533]], "relaxed_in": "r²SCAN+U (U = 2.4 eV on Ni and 1.4 eV on Ti)", "starting_structure": "a measured one from the Crystallography Open Database"}, "notes_on_the_results": {"notes": ["Band gap (LC-ωPBE): 9.57 eV, direct. That is in the zone of the magnetic cell, which is twice as large as the crystal's primitive cell and folds its bands. r²SCAN+U's own gap is 3.27 eV, and direct.", "Moments in LC-ωPBE: Ni 1.70 (1.69 before) μB, with a net moment of 0.00 μB per formula unit."]}, "run_times": {"this_calculation": ["LC-ωPBE single point (20 atoms, 32 k-points, spin-polarised): 62 s on 16 vCPUs (Intel Xeon).", "The DFT code, double-range-separated hybrid single point with band energies (20 atoms, 32 k-points, bands at 3 k-points, spin-polarised): 3.9 min on 16 vCPUs (Intel Xeon).", "Together these used 79 vCPU-minutes."]}}